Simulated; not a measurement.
{"material": "amorphous SiO₂/largely crystalline HfO₂ with an oxide layer of Tl", "family": "dipole layers between amorphous silica and largely crystalline hafnia", "design": {"dopant": "Tl", "codopant": null, "share": 50}, "added_cations_1e14_per_cm2": {"Tl": 7.26}, "method": "Learned potentials made this structure. NEP89 quenched the two films, and PET-MAD relaxed them, and then, with every mass set to 25 u, melted the middle of the stack at 5000 K, held it at 3200 K for 4.5 ps, cooled it to 1400 K in 9 ps and then to 100 K, and relaxed it. r²SCAN at 500 eV (PAW, Γ point, dipole correction) then relaxed it for up to 12 steps, towards 0.12 eV/Å. Atoms tagged 0 stayed where the potentials put them, and those tagged 2 moved as one body. The undoped stacks' and crystalline oxides' values were calculated beforehand in the DFT code, with the same PAW files. A threshold shift is the vacuum step of a blank, which is the same stack with a layer of HfO₂, less this stack's.", "check_against_measurements": "This method missed its check: for six elements, differences between mean shifts were 0.32 V off, where 0.25 was allowed and predicting no change gives 0.44. That supports a large change's direction, and not its size. The other quantities are unchecked. No measured shift was compared for Tl.", "limits": "There is no silicon channel, gate metal or fixed charge, and the layer was put at the interface by hand. The potentials have no explicit long-range electrostatics. PET-MAD's energies favour large dipoles more than r²SCAN's do, so it probably exaggerates differences between layers. The slab's free faces can set its gap. The melt's height is fixed by an assumed volume for each oxide, which the added thickness mostly repeats.", "note": "This is one small glass. Its step scatters from glass to glass by 0.6 to 1.2 V, depending on the layer, so only the mean of many is a prediction. A state's shares are as the DFT code divides it among the atoms, and another division would give other shares.", "zero_of_the_shifts": "The blank only adds HfO₂ to HfO₂, which should shift nothing, yet its vacuum step lies 0.26 ± 0.05 V from that of the stack with no layer, for an unknown cause. So the zero of these shifts is unsure by about that much, and those from the blank were mostly more negative than the measured ones.", "threshold_shift_of_all_cells_V": {"mean": -1.111, "standard_error": 0.082, "cells": 122, "mean_from_the_stack_with_no_layer": -0.859}, "r2SCAN": {"vacuum_step_hafnia_less_silica_eV": -0.899, "slab_gap_eV": 2.874, "highest_filled_state_shares": {"O": 0.63, "Si": 0.01, "Hf": 0.02, "Tl": 0.34}, "lowest_empty_state_shares": {"O": 0.27, "Si": 0.01, "Hf": 0.04, "Tl": 0.68}, "threshold_shift_V": -0.962, "largest_force_left_eV_per_angstrom": 0.091, "dopants": {"Tl": {"effective_coordination_number": 3.04, "oxygen_bond_angstrom": 2.569, "share_of_its_oxygens_on_Si": 0.53, "share_of_its_oxygens_on_Hf": 0.47}}, "Si_O_Si_bridges": 47, "oxygens_on_one_Si": 3, "O_O_bonds": 0}, "structure_from_the_learned_potentials": {"cell_angstrom": [10.5, 10.5, 29.0], "elements": "O O O O Si O Si O O O O O Si O O Si Si Si O Si Si O O O Si O Si O O Si O O O Si O O O O O Si Si O O Si O O O O O Si Si O O O O O O Si Si O Si O O O Si Si O O Si O O Si O Hf Hf O O O O O O O O O O O O Hf O O Hf Hf O O O Hf Hf O O Hf O Hf Hf O Hf Hf Hf Hf O O Hf O Hf O O O O O O O O O O Hf O O O O Hf Hf Hf Hf O O O O Hf O Hf O O Hf O O Tl O O Tl Tl Tl Tl O Tl Tl Tl O", "tags": "010011110010000101000110111100010010000011101100100010111111000110101101212112222211122112221222111211121121112222121111211121222112122222212111111111111111", "positions_angstrom": [[7.958, 3.794, 7.594], [6.295, 8.628, 9.942], [5.118, 6.359, 5.293], [9.864, 5.05, 6.043], [2.92, 9.612, 9.549], [0.809, 2.785, 9.737], [3.305, 4.505, 11.026], [6.506, 10.146, 12.062], [9.252, 0.925, 7.745], [0.346, 1.408, 5.612], [4.835, 4.17, 11.527], [6.62, 9.999, 7.607], [1.799, 3.466, 8.556], [5.679, 4.941, 7.382], [5.818, 0.955, 5.434], [10.148, 8.007, 11.946], [1.825, 1.175, 6.289], [6.998, 8.731, 11.392], [1.164, 7.209, 6.5], [4.845, 2.131, 5.985], [5.746, 4.946, 5.75], [6.491, 3.638, 9.646], [6.614, 2.245, 11.84], [1.703, 10.051, 6.295], [0.936, 1.284, 10.362], [3.513, 7.819, 13.333], [7.891, 6.293, 11.672], [7.412, 4.758, 11.899], [5.318, 7.782, 7.623], [0.31, 5.913, 7.074], [3.46, 8.271, 5.948], [2.402, 3.672, 12.049], [8.858, 8.914, 8.774], [5.643, 9.071, 8.556], [2.968, 8.701, 10.879], [2.117, 8.838, 8.374], [7.311, 4.863, 5.285], [4.976, 3.59, 5.233], [1.847, 2.175, 7.577], [2.095, 8.552, 6.775], [9.332, 7.468, 9.341], [10.49, 9.385, 12.86], [7.832, 0.689, 10.013], [9.296, 1.217, 6.115], [9.246, 6.664, 12.514], [3.083, 3.975, 9.454], [4.357, 10.012, 8.874], [9.771, 6.56, 8.1], [8.192, 6.532, 10.083], [6.4, 3.652, 8.066], [5.002, 7.804, 6.023], [8.697, 2.614, 5.539], [8.608, 8.824, 11.426], [8.28, 0.032, 5.566], [10.357, 0.208, 9.891], [8.776, 0.994, 12.556], [3.119, 6.111, 11.148], [8.992, 0.011, 9.056], [7.486, 0.894, 11.597], [0.057, 7.716, 10.366], [6.719, 10.214, 5.97], [3.318, 1.574, 5.712], [5.481, 2.404, 7.495], [0.796, 1.309, 11.995], [10.27, 0.5, 13.057], [8.514, 4.124, 6.097], [2.368, 0.59, 10.002], [6.064, 8.851, 5.345], [6.34, 3.725, 11.226], [6.671, 7.311, 12.143], [1.253, 4.799, 7.807], [2.733, 7.479, 11.968], [6.302, 2.418, 21.943], [8.754, 9.405, 19.59], [7.766, 2.416, 23.336], [0.08, 0.975, 14.529], [10.194, 4.143, 20.084], [1.048, 5.918, 21.946], [1.049, 9.423, 21.943], [1.051, 2.421, 21.953], [9.024, 9.431, 21.745], [3.813, 7.672, 23.702], [7.664, 0.661, 19.975], [7.358, 2.304, 18.056], [4.902, 7.7, 20.024], [6.619, 4.164, 23.765], [3.776, 9.432, 21.747], [0.948, 0.662, 18.474], [10.146, 5.916, 18.113], [3.811, 4.17, 23.713], [5.189, 7.666, 22.236], [7.771, 5.915, 23.335], [2.094, 2.453, 18.038], [1.374, 7.671, 23.755], [9.027, 2.419, 21.754], [5.183, 0.668, 22.235], [6.175, 4.166, 18.265], [2.101, 9.423, 18.05], [7.36, 9.516, 18.04], [10.433, 0.671, 22.238], [4.911, 0.678, 20.128], [6.153, 7.714, 18.22], [3.536, 9.407, 19.601], [6.624, 7.666, 23.761], [3.538, 5.931, 19.633], [6.204, 0.645, 18.566], [7.771, 9.42, 23.332], [3.525, 2.436, 19.624], [10.206, 0.704, 20.06], [2.397, 0.68, 19.867], [2.521, 5.918, 23.332], [6.298, 9.418, 21.946], [2.52, 2.42, 23.34], [9.058, 4.17, 23.709], [4.848, 2.293, 18.095], [1.367, 0.668, 23.764], [2.103, 5.915, 18.054], [4.855, 5.915, 18.156], [10.157, 9.428, 18.124], [7.686, 4.155, 19.774], [9.058, 0.668, 23.71], [10.184, 7.674, 20.078], [5.944, 7.53, 16.205], [8.732, 5.926, 19.578], [6.616, 0.668, 23.761], [2.373, 7.673, 19.881], [3.809, 0.671, 23.709], [1.37, 4.172, 23.767], [10.436, 7.671, 22.233], [8.759, 2.419, 19.602], [0.927, 7.681, 18.485], [10.435, 4.168, 22.241], [7.662, 7.679, 19.753], [9.026, 5.921, 21.749], [9.063, 7.672, 23.702], [3.778, 5.916, 21.749], [2.52, 9.423, 23.33], [3.776, 2.423, 21.754], [5.183, 4.165, 22.24], [7.372, 5.912, 18.009], [6.3, 5.914, 21.95], [0.942, 4.19, 18.512], [4.908, 4.122, 20.028], [10.123, 2.435, 18.052], [3.488, 1.498, 12.564], [4.873, 9.521, 18.106], [5.957, 4.156, 16.266], [0.241, 4.072, 12.827], [5.162, 9.251, 14.788], [1.572, 8.11, 14.823], [7.702, 5.879, 15.504], [1.161, 7.311, 12.478], [4.177, 5.864, 15.731], [8.878, 2.36, 15.649], [4.282, 2.543, 15.738], [2.382, 4.176, 19.907]]}, "structure_after_r2SCAN": {"cell_angstrom": [10.5, 10.5, 29.0], "elements": "O O O O Si O Si O O O O O Si O O Si Si Si O Si Si O O O Si O Si O O Si O O O Si O O O O O Si Si O O Si O O O O O Si Si O O O O O O Si Si O Si O O O Si Si O O Si O O Si O Hf Hf O O O O O O O O O O O O Hf O O Hf Hf O O O Hf Hf O O Hf O Hf Hf O Hf Hf Hf Hf O O Hf O Hf O O O O O O O O O O Hf O O O O Hf Hf Hf Hf O O O O Hf O Hf O O Hf O O Tl O O Tl Tl Tl Tl O Tl Tl Tl O", "tags": "010011110010000101000110111100010010000011101100100010111111000110101101212112222211122112221222111211121121112222121111211121222112122222212111111111111111", "positions_angstrom": [[7.958, 3.794, 7.594], [6.298, 8.607, 9.933], [5.118, 6.359, 5.293], [9.864, 5.05, 6.043], [2.914, 9.618, 9.547], [0.817, 2.789, 9.737], [3.309, 4.505, 10.978], [6.511, 10.139, 12.027], [9.252, 0.925, 7.745], [0.346, 1.408, 5.612], [4.851, 4.223, 11.494], [6.62, 9.999, 7.607], [1.799, 3.466, 8.556], [5.679, 4.941, 7.382], [5.818, 0.955, 5.434], [10.191, 7.982, 11.942], [1.825, 1.175, 6.289], [7.016, 8.716, 11.378], [1.164, 7.209, 6.5], [4.845, 2.131, 5.985], [5.746, 4.946, 5.75], [6.5, 3.632, 9.636], [6.585, 2.246, 11.805], [1.703, 10.051, 6.295], [0.926, 1.303, 10.397], [3.659, 7.664, 13.202], [7.923, 6.283, 11.673], [7.438, 4.746, 11.878], [5.318, 7.782, 7.623], [0.31, 5.913, 7.074], [3.46, 8.271, 5.948], [2.428, 3.665, 12.009], [8.858, 8.914, 8.774], [5.643, 9.071, 8.556], [2.962, 8.711, 10.871], [2.117, 8.838, 8.374], [7.311, 4.863, 5.285], [4.976, 3.59, 5.233], [1.847, 2.175, 7.577], [2.095, 8.552, 6.775], [9.337, 7.468, 9.343], [10.494, 9.395, 12.795], [7.791, 0.684, 9.959], [9.296, 1.217, 6.115], [9.281, 6.648, 12.51], [3.113, 3.939, 9.419], [4.357, 10.012, 8.874], [9.771, 6.56, 8.1], [8.209, 6.52, 10.082], [6.4, 3.652, 8.066], [5.002, 7.804, 6.023], [8.697, 2.614, 5.539], [8.619, 8.805, 11.408], [8.28, 0.032, 5.566], [10.331, 0.24, 9.921], [8.768, 1.013, 12.453], [3.064, 6.101, 11.02], [8.991, 0.014, 9.055], [7.456, 0.895, 11.538], [0.071, 7.706, 10.354], [6.719, 10.214, 5.97], [3.318, 1.574, 5.712], [5.481, 2.404, 7.495], [0.805, 1.314, 12.034], [10.225, 0.498, 13.022], [8.514, 4.124, 6.097], [2.347, 0.592, 9.995], [6.064, 8.851, 5.345], [6.347, 3.742, 11.21], [6.702, 7.298, 12.141], [1.253, 4.799, 7.807], [2.749, 7.44, 11.913], [5.289, 1.768, 21.529], [7.761, 8.765, 19.178], [6.754, 1.765, 22.921], [-0.138, 0.854, 14.558], [9.178, 3.498, 19.67], [0.036, 5.268, 21.532], [0.036, 8.772, 21.528], [0.039, 1.771, 21.538], [8.012, 8.781, 21.331], [2.8, 7.022, 23.287], [6.65, 0.017, 19.558], [6.357, 1.671, 17.636], [3.897, 7.055, 19.625], [5.606, 3.513, 23.351], [2.763, 8.782, 21.332], [-0.056, 0.017, 18.047], [9.144, 5.268, 17.712], [2.798, 3.52, 23.298], [4.176, 7.016, 21.822], [6.759, 5.265, 22.92], [1.11, 1.822, 17.632], [0.361, 7.02, 23.34], [8.014, 1.769, 21.339], [4.17, 0.018, 21.821], [5.162, 3.523, 17.853], [1.109, 8.75, 17.627], [6.377, 8.865, 17.642], [9.42, 0.021, 21.823], [3.904, 0.023, 19.702], [5.183, 7.05, 17.864], [2.543, 8.758, 19.186], [5.612, 7.016, 23.347], [2.535, 5.284, 19.217], [5.208, -0.001, 18.141], [6.759, 8.77, 22.917], [2.516, 1.786, 19.219], [9.195, 0.046, 19.631], [1.387, 0.023, 19.432], [1.508, 5.268, 22.917], [5.286, 8.767, 21.532], [1.507, 1.769, 22.926], [8.046, 3.52, 23.294], [3.838, 1.64, 17.688], [0.355, 0.018, 23.35], [1.105, 5.272, 17.648], [3.854, 5.306, 17.738], [9.166, 8.77, 17.706], [6.664, 3.495, 19.381], [8.046, 0.017, 23.296], [9.173, 7.026, 19.673], [5.114, 6.896, 15.826], [7.735, 5.257, 19.184], [5.603, 0.018, 23.346], [1.37, 7.026, 19.489], [2.797, 0.021, 23.294], [0.358, 3.522, 23.352], [9.424, 7.021, 21.819], [7.745, 1.774, 19.194], [-0.075, 7.018, 18.112], [9.422, 3.517, 21.826], [6.667, 7.027, 19.357], [8.013, 5.271, 21.335], [8.051, 7.022, 23.288], [2.766, 5.266, 21.335], [1.508, 8.773, 22.916], [2.764, 1.773, 21.34], [4.171, 3.514, 21.826], [6.382, 5.242, 17.629], [5.287, 5.264, 21.535], [-0.055, 3.547, 18.11], [3.891, 3.483, 19.598], [9.128, 1.791, 17.652], [3.664, 1.476, 12.334], [3.881, 8.851, 17.686], [4.894, 3.561, 15.862], [0.492, 4.279, 13.184], [5.156, 8.875, 14.629], [1.741, 8.796, 14.769], [6.769, 5.154, 15.163], [1.202, 7.33, 12.48], [3.288, 5.456, 15.232], [8.008, 1.674, 15.307], [3.023, 2.023, 15.465], [1.369, 3.532, 19.507]]}, "run_times": ["melt and quench of 2 cells with the learned potential PET-MAD, 64 runs (156 atoms): 1,839 to 5,260 s each on 4 vCPUs (AMD EPYC, Intel Xeon).", "r²SCAN relaxation, 122 runs (156 atoms): 89 to 1,435 s each on 16 vCPUs (AMD EPYC, Intel Xeon).", "HSE06 single point, 4 runs (156 atoms): 441 to 870 s each on 16 vCPUs (AMD EPYC, Intel Xeon)."]}